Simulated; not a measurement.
{"formula": "Hg5SeS4", "space_group": "P3m1", "property": "lattice thermal conductivity", "of": {"temperature_K": 600}, "method": {"name": "the phonons' Boltzmann equation by relaxation times, with three-phonon and isotope scattering but none by electrons, and wave-like tunnelling between branches, on forces from r²SCAN+rVV10", "program": "The DFT code and phono3py 4.13, with our own scripts for the force constants", "known_error": "In our tests near 300 K, some in PBEsol, crystals that were too anharmonic for this method or had imaginary modes came out at 0.3 to 4 times the measured value."}, "notes": ["Se and S are ordered here on sites with like surroundings, over which a real sample may mix them at random. The conductivity is the ordered model's. Scattering by disorder is left out, so the disordered alloy's may be several times lower, above all where it mixes unlike masses.", "An element's sites are numbered in the order in which the structure lists them.", "The supercells' electrons are smeared by 0.2 eV, which weakens any anomaly that comes from the Fermi surface.", "The values leave out spin–orbit coupling."], "caution": "Some of these results are doubtful; see the notes after them.", "structure": {"cell": {"a": 4.202, "c": 34.362}, "sites": [["Hg", "1a", 0, 0, 0], ["Hg", "1a", 0, 0, 0.1965], ["Hg", "1a", 0, 0, 0.3931], ["Hg", "1a", 0, 0, 0.5981], ["Hg", "1a", 0, 0, 0.8033], ["Hg", "1b", "1/3", "2/3", 0.0983], ["Hg", "1b", "1/3", "2/3", 0.2948], ["Hg", "1b", "1/3", "2/3", 0.491], ["Hg", "1b", "1/3", "2/3", 0.696], ["Hg", "1b", "1/3", "2/3", 0.9017], ["Se", "1a", 0, 0, 0.5206], ["Se", "1a", 0, 0, 0.7257], ["S", "1a", 0, 0, 0.1219], ["S", "1a", 0, 0, 0.3185], ["S", "1a", 0, 0, 0.9253], ["S", "1b", "1/3", "2/3", 0.0236], ["S", "1b", "1/3", "2/3", 0.2202], ["S", "1b", "1/3", "2/3", 0.4169], ["S", "1b", "1/3", "2/3", 0.622], ["S", "1b", "1/3", "2/3", 0.827]], "relaxed_in": "r²SCAN+rVV10", "starting_structure": "a calculated one from the Alexandria database"}, "values": {"conductivity_W_per_m_K": null}, "ground_state": {"method": "r²SCAN+rVV10", "program": "dft", "energy_above_hull_meV_per_atom": 45, "magnetic_order": "none"}, "notes_on_the_results": {"notes": ["The conductivity isn't settled, since the fitted force constants give imaginary phonons, among them one of 2i cm⁻¹ at M (in the Brillouin zone of P3m1), moving the atoms mostly perpendicular to c, with 85% of its kinetic energy on Hg (54% on Hg8 and 17% on Hg9) and 15% on Se (11% on Se1), which may be the fit's error or a real instability.", "With the imaginary modes simply left out, phono3py gives 0.41 W/(m K) at 600 K, as a mean over directions, with principal values from 0.39 to 0.41. That is by relaxation times and tunnelling, and without four-phonon scattering. It may be far off, and counts as no value. In our test in DFT, five real crystals with modes of up to 110i cm⁻¹ came out at 0.3 to 1.9 times their measured conductivities.", "In r²SCAN+rVV10 the crystal has no gap, or one of under 0.1 eV. Heat that electrons carry, which is most of a good metal's, is left out, and so is their scattering of phonons. In our test, InAs, InSb and black phosphorus, whose calculated gaps are under 0.1 eV, came within 13% of their measured conductivities. Cu, TiC and θ-TaN came within 15% of the lattice's part in published calculations that have that scattering, but W was 4 times as high. Al was about 2 to 3.5 times as high as published even without it. TiN, HfN, TaC and NbC, which were checked for their high values, were 4 to 9 times as high as published lattice parts.", "Its harmonic spectrum, by frozen waves, leaves it unsettled whether any mode is imaginary. The lowest came out at 4i cm⁻¹ at M.", "The remaining notes are on the crystal's structure and ground state.", "The ground state's bands, in r²SCAN+rVV10, touch or overlap only slightly, and that functional can close a real gap."]}, "run_times": {"this_property": ["Drawing of randomly displaced supercells: 2 s on 4 vCPUs (AMD EPYC).", "r²SCAN+rVV10 single point, 74 runs: from 41 s (60 atoms, 16 k-points) to 3.6 min (100 atoms, 12 k-points) on 16 vCPUs, summing to 1.8 h.", "phono3py, harmonic phonons, after a fit of force constants to given forces (20 atoms, 363 q-points): 98 s on 16 vCPUs (AMD EPYC).", "phono3py, phonon Boltzmann transport by relaxation times with three-phonon scattering, after a fit of force constants to given forces (20 atoms, 363 q-points): 3.3 min on 16 vCPUs (AMD EPYC).", "Together these used 30 vCPU-hours."]}}